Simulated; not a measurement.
{"formula": "HgCd2Te3", "space_group": "Cmc2_1", "property": "point defect", "of": {"defect": "Li on Hg's site"}, "method": {"name": "DD-RSH-CAM supercell at one k-point, with the atoms held where r²SCAN+rVV10 left them after a search in PBEsol, and corrected for its size", "program": "VASP 6.6.1, with our DFT code for the band gap and the permittivities, and pydefect 0.10.1 for the correction", "known_error": "Four deep acceptors' levels were 0.4 to 1.2 eV deeper than measured."}, "notes": ["Charges from +1 to −1 were calculated, in a supercell of 48 atoms whose images lie 11.0 Å apart. There, at one mean-value k-point, away from Γ, VASP relaxed ten defect structures with PBEsol, and then, with r²SCAN+rVV10, the best at each charge that the defect held. A relaxation stops, often at its first step in the second functional, once it is predicted to gain under 4 meV more in the first or 8 meV in the second, and that gain is counted. One that runs out of steps may have up to 50 meV left. The size correction (after Kumagai and Oba) uses a static permittivity of 12.5 to 13.5 by axis.", "Only the nearest neighbours are listed, so longer bonds may be left out.", "A shallow level's depth isn't the hybrid's own, since the model takes its mass and permittivity from the study in r²SCAN.", "The remaining notes are on the crystal's structure and ground state.", "The ground state's two gaps alone don't show whether spin–orbit coupling has inverted the bands.", "Without spin–orbit coupling, a narrow gap in r²SCAN+rVV10 of a compound of Sb, Te, Hg or Tl can be too wide as well as too narrow.", "With spin–orbit coupling a gap in r²SCAN+rVV10 is usually too narrow, unless the bands are inverted, so it needn't be nearer the real one than the gap without."], "caution": "Some of these results are doubtful; see the notes after them.", "values": {"host_band_gap_eV": 1.4, "stable_charges": [0, -1], "transition_levels": [{"charges": "0/-1", "above_valence_band_eV": 0.04, "below_conduction_band_eV": 1.36, "kind": "shallow acceptor"}]}, "structure": {"cell": {"a": 13.802, "b": 7.971, "c": 7.563}, "sites": [["Hg", "4a", 0, 0.1668, 0], ["Cd", "8b", 0.1669, 0.3333, 0.4988], ["Te", "4a", 0, 0.167, 0.374], ["Te", "8b", 0.1669, 0.3338, 0.8723]], "relaxed_in": "r²SCAN+rVV10", "starting_structure": "a calculated one from the Open Quantum Materials Database"}, "ground_state": {"method": "r²SCAN+rVV10", "program": "our DFT code", "energy_above_hull_meV_per_atom": 8, "magnetic_order": "none"}, "notes_on_the_results": {"notes": ["VASP then ran DD-RSH-CAM on three of the defect's structures and on the perfect cell, with the atoms held. Those are the states that were stable in r²SCAN or might become so, and the hybrid hasn't tested any other charge. The valence-band top is the perfect cell's highest level, moved by r²SCAN's step from its k-point to the true top, and the gap of 1.4 eV is DD-RSH-CAM's by our DFT code. These values leave out spin–orbit coupling, which narrows the ground state's gap by 0.25 eV. DD-RSH-CAM's share of exact exchange falls from 100% at short range to 12% at long range, which is the inverse of the crystal's electronic permittivity, and is half way between at 0.4 Å.", "As the Fermi level rises through the gap, the defect's charge goes from 0 to −1. (0/−1) is shallow: no deeper state of its hole was found, and a hydrogen-like model with a calculated band mass of 0.46 free-electron masses binds it by roughly 0.038 eV. No positive state was found to be stable in the gap (though the crossing (+1/−1) lies only 0.15 eV inside the valence band).", "Counting from the valence-band top, the study from r²SCAN+rVV10's energies, in HSE06's gap of 1.1 eV, has (0/−1) shallow, about 0.038 eV from the valence-band top by a hydrogen-like model.", "At a charge of −1, it has 4 Te at 2.73 to 2.76 Å, where Hg had 4 Te at 2.83 Å.", "In DD-RSH-CAM some of the charge is in a band at a charge of 0, so that state is left out.", "These further numbers aren't settled. A state at a charge of 0 isn't counted, since some of the charge is in a band. If it is counted, then by DD-RSH-CAM's own states, at +1, 0 and −1, (0/−1) lies 0.15 eV above the valence-band top. The energy of so spread a hole depends on the cell. At its one k-point, the perfect crystal's highest filled level lies 0.17 eV below the valence-band top, and the hole gains up to 0.18 eV by exchange with itself.", "Another form of this crystal is 4 meV per atom lower, so this one may be unstable to a distortion that this supercell can't hold."]}, "run_times": {"this_property": ["Our DFT code, r²SCAN DFPT permittivity and Born charges with their ground state (12 atoms, 90 k-points, further k-points of its own for the field's response): 2.2 min on 16 vCPUs (AMD EPYC).", "Our DFT code, RPA@r²SCAN dielectric matrix at one q-point with its ground state (12 atoms, 1 k-point, 1,736 empty bands, 150 eV screening cutoff): 35 s on 16 vCPUs (AMD EPYC).", "Our DFT code, DD-RSH-CAM single point (12 atoms, 36 k-points): 5.6 min on 16 vCPUs (Intel Xeon).", "Our DFT code, r²SCAN single point, 2 runs (12 atoms): 16 s (3×3×3 k-mesh) and 32 s (90 k-points) on 4 vCPUs (AMD EPYC).", "Our DFT code, r²SCAN single point with band energies (12 atoms, 60 k-points, bands at 70 k-points): 29 s on 16 vCPUs (AMD EPYC).", "Our DFT code, r²SCAN single point with band energies (12 atoms, 60 k-points, bands at 4 k-points): 26 s on 4 vCPUs (AMD EPYC).", "Our DFT code, HSE06 single point (12 atoms, 36 k-points): 2.9 min on 16 vCPUs (AMD EPYC).", "Our DFT code, r²SCAN single point with band energies (12 atoms, 60 k-points, bands at 4 k-points): 28 s on 4 vCPUs (AMD EPYC).", "Our DFT code, r²SCAN DFPT Γ-point phonons, permittivity and Born charges with their ground state (12 atoms, 90 k-points, further k-points of its own for the field's response): 3.2 min on 16 vCPUs (AMD EPYC).", "pydefect, finite-size charge corrections, 11 runs: 2 to 3 s each on 4 vCPUs, summing to 23 s.", "Its runs, timed or not, include those on the perfect crystal, and the semilocal search for the defect's structures."]}}